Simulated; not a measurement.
{"formula": "CaAsO3", "space_group": "P-1", "property": "relaxed structure and formation energy", "method": {"name": "r²SCAN", "program": "dft", "known_error": "On oxides and halides in our tests, it missed measured formation enthalpies by 0.07 eV per atom and volumes by 1% on average. Its competing phases and elements may have used one too. Put on one zero, their energies agreed within 0.13 meV per atom in nine of ten, but about one magnetic run in fifty ended in another state."}, "notes": ["A learned potential took the relaxation's first steps, and DFT finished it. No distortion of lower symmetry was looked for, except any that an order of spins or orbitals brings, so the crystal may be unstable against one.", "The hull is built from a list of measured and predicted phases of these elements, in the same method. Most of those were relaxed by a learned potential and then loosely by DFT, which in a few left the potential's cell as it was.", "A label such as Ca1 counts that element's sites, in the structure's order.", "The formation energy is relative to fcc Ca, black As (not its usual form) and O₂ molecules.", "Our list of phases has no other structure of this formula, so none was compared.", "The gap in r²SCAN is typically 20 to 30% too narrow, by our tests."], "structure": {"cell": {"a": 6.812, "b": 6.866, "c": 6.742, "alpha": 94.02, "beta": 109.9, "gamma": 99.83}, "sites": [["Ca", "2i", 0.2476, 0.3464, 0.3092], ["Ca", "2i", 0.2501, 0.8794, 0.5956], ["As", "2i", 0.2764, 0.3659, 0.7922], ["As", "2i", 0.2823, 0.8298, 0.1296], ["O", "2i", 0.1176, 0.8189, 0.8787], ["O", "2i", 0.1187, 0.201, 0.5649], ["O", "2i", 0.1945, 0.6601, 0.2623], ["O", "2i", 0.3489, 0.0471, 0.2938], ["O", "2i", 0.3962, 0.5377, 0.6701], ["O", "2i", 0.4698, 0.1887, 0.8778]], "relaxed_in": "r²SCAN", "before_relaxation": {"source": "a guess, made by putting other elements into another crystal's structure, and relaxing or resizing it with learned potentials", "space_group": "P-1", "cell": {"a": 6.775, "b": 6.806, "c": 6.82, "alpha": 94.57, "beta": 110.3, "gamma": 98.49}, "sites": [["Ca", "2i", 0.2465, 0.3474, 0.3088], ["Ca", "2i", 0.2503, 0.8773, 0.5963], ["As", "2i", 0.2744, 0.3712, 0.7878], ["As", "2i", 0.2811, 0.8315, 0.1272], ["O", "2i", 0.1158, 0.826, 0.8784], ["O", "2i", 0.1196, 0.2028, 0.5627], ["O", "2i", 0.1925, 0.662, 0.2561], ["O", "2i", 0.3518, 0.048, 0.2946], ["O", "2i", 0.3943, 0.5396, 0.6654], ["O", "2i", 0.4716, 0.1941, 0.8838]]}}, "values": {"formation_energy_eV_per_atom": -2.305, "energy_above_hull_meV_per_atom": 0, "cohesive_energy_eV_per_atom": 5.0, "band_gap_eV": 4.41, "gap_is_direct": false, "least_direct_gap_eV": 4.58, "density_g_per_cm3": 3.74, "volume_Å3_per_atom": 14.47, "magnetic_order": "none", "dimensions_of_bonding": 3, "is_polar": false, "nearest_neighbours_Å": {"As–O": 1.67, "Ca–O": 2.27}, "neighbours": {"Ca1": "6 O at 2.27 to 2.47 Å [distorted CaO₆ trigonal prism]", "Ca2": "8 O at 2.32 to 2.72 Å", "As1": "3 O (2 at 1.73 and 1 at 1.92 Å)", "As2": "4 O (2 at 1.67, 1 at 1.69 and 1 at 1.73 Å) [AsO₄ tetrahedron, angles 100 to 118°]", "O1 and O3": "1 As at 1.67 Å and 2 Ca at 2.27 to 2.49 Å", "O2, O4 and O5": "1 As at 1.69 to 1.73 Å and 3 Ca at 2.28 to 2.72 Å", "O6": "2 As at 1.73 and 1.92 Å (137° apart) and 1 Ca at 2.60 Å"}, "shortest_distances_of_other_pairs_Å": {"Ca–Ca": 3.69}, "lowest_mixture_of_other_formulas": [{"formula": "Ca3(AsO4)2", "space_group": "R3", "share_of_atoms": 0.867, "formation_energy_eV_per_atom": -2.496, "structure_is_from": "the Materials Project"}, {"formula": "As2O3", "space_group": "P2_1/c", "share_of_atoms": 0.111, "formation_energy_eV_per_atom": -1.265, "structure_is_from": "the Materials Project"}, {"formula": "As", "share_of_atoms": 0.022}], "energy_above_that_mixture_meV_per_atom": -1}, "notes_on_the_results": {"notes": ["Through its 6 O, Ca1 shares edges with 5 Ca and 1 As, and corners with 4 As. Through its 8 O, Ca2 shares edges with 6 Ca and 3 As, and corners with 3 As. Through its 3 O, As1 shares edges with 2 Ca, and corners with 3 Ca and 1 As (As–O–As 137°). Through its 4 O, As2 shares edges with 2 Ca, and corners with 4 Ca and 1 As (As–O–As 137°).", "The relaxed crystal is itself among the listed phases, one built by analogy with a form of MgGeO₃.", "No moments survive from a start with parallel spins.", "The band gap is indirect, from a point near k = (0.22, 0.11, −0.56) to a point near k = (−0.18, 0.42, 0.02). The least direct gap lies at a point near k = (0.42, 0.19, −0.48). Here k is in the reciprocal axes of the conventional cell."]}, "run_times": {"relaxation_and_ground_state": ["The learned potential PET-MAD, first guess at the structure, which DFT may not use (20 atoms): 16 s on 4 vCPUs (AMD EPYC).", "r²SCAN single point, 2 runs (20 atoms): 11 s (36 k-points, spin-polarised) and 14 s (150 k-points) on 16 vCPUs (AMD EPYC).", "r²SCAN relaxation (20 atoms, 36 k-points, 6 steps): 11 s on 16 vCPUs (AMD EPYC).", "r²SCAN single point with band energies, 3 runs (20 atoms, 36 k-points): from 7 s (bands at 15 k-points) to 18 s (bands at 126 k-points) on 16 vCPUs (AMD EPYC), summing to 37 s.", "Together these used 21 vCPU-minutes."]}}